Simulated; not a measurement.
{"material": "amorphous Si₈₇Al₁₃ oxide", "family": "silicate glasses and oxynitrides", "design": {"base": "Si", "second": "Al", "second_percent": 13, "third": null, "third_percent": 0, "fourth": null, "fourth_percent": 0, "nitrogen": 0}, "nominal_atomic_percent": {"Al": 4.43, "O": 65.93, "Si": 29.64}, "method": "The learned potential PET-MAD-S 1.6 cooled 6 melts of about 99 atoms (starting temperature 4200 to 4500 K) at 92 to 99 K/ps, with its pressure corrected to DFT's, to 45% of their starting temperature, and then to 300 K in a few ps. r²SCAN+rVV10 then relaxed each glass's atoms and volume at 0 K. Springs kept the hot anions from pairing. So fast a quench leaves more disorder than a real glass has, and the composition may really crystallise or unmix. VASP then calculated the cells in r²SCAN+rVV10 at one k-point, without spin. A cell counts as relaxed if no force is over 0.15 eV/Å. A learned potential proposes how the ions follow a strain or a field, and directions in which it slides are pinned. That can leave one cell's modulus a fifth too high. The moduli are Voigt's averages, an upper bound. Neighbours are counted within 1.32 times the cation's usual distance to its three nearest anions, and their means are over the cations. The mean bond length averages each kind of bond's median. The formation energy is from the elements' crystals and molecules, whose runs had their own cutoff and k-meshes, with no correction. The electrons' responses are plain r²SCAN's. The spectrum is of independent electrons on a finer mesh, with the empty bands raised by HSE06's shift. Tauc's line is fitted where α is 30,000 to 200,000 per cm, and no gap is given where it ends well below the cells' lowest transitions. The index is at 633 nm, from ε∞ in a finite field, with that spectrum's dispersion.", "check_against_measurements": {"summary": "Against measurements on dense films and bulk glasses of oxides and oxynitrides, this method's mean error, and its root-mean-square error in a change, were: density 1% low and 5% (45 cases); Young's modulus 18% low and 21% (29 cases); index 1% high and 3% (34 cases); dielectric constant κ 3% low and 37% (76 cases); Tauc gap 13% low and 23% (31 cases, and 1 with no value). Over amorphous materials of all sorts, they were 1% high and 2% for 50 bond lengths, and 1% high and 13% for 53 coordination numbers. No formation energy or thermal conductivity was compared.", "properties": {"density": {"bar": "met", "least_change_taken_as_resolved": "12%"}, "Young's modulus": {"bar": "missed, with an error in a change of 21% (23% among films), against a bar of 11% and 64% for predicting no change", "least_change_taken_as_resolved": "26%"}, "refractive index": {"bar": "missed, with an error in a change of 4.1% among films, against a bar of 3.5% and 19% for predicting no change", "least_change_taken_as_resolved": "7%"}, "dielectric constant κ": {"bar": "missed, with an error in a change of 37% (45% among films), against a bar of 15% and 90% for predicting no change", "least_change_taken_as_resolved": "57%"}, "Tauc gap": {"bar": "missed, with an error in a change of 23%, against a bar of 9% and 39% for predicting no change", "least_change_taken_as_resolved": "26%"}, "mean bond length": {"bar": "missed, with an error in a change of 2.7% among films, against a bar of 2% and 22% for predicting no change", "least_change_taken_as_resolved": "4%"}, "mean coordination number": {"bar": "missed, with an error in a change of 13% (15% among films), against a bar of 10% and 69% for predicting no change", "least_change_taken_as_resolved": "17%"}}}, "density_g_per_cm3": {"mean": 2.29, "standard_error": 0.052, "cells": 6}, "youngs_modulus_gpa": {"mean": 73.54, "standard_error": 4.537, "cells": 6}, "refractive_index": {"mean": 1.476, "standard_error": 0.006, "cells": 4}, "static_dielectric_constant": {"mean": 4.138, "standard_error": 0.084, "cells": 4}, "tauc_gap_ev": {"mean": 7.238, "standard_error": 0.187, "cells": 4}, "mean_coordination": {"mean": 4.02, "standard_error": 0.015, "cells": 6}, "mean_bond_length_angstrom": {"mean": 1.635, "standard_error": 0.004, "cells": 6}, "formation_energy_ev_per_atom": {"mean": -2.977, "standard_error": 0.006, "cells": 6}, "reuss_lower_bound_on_youngs_modulus_gpa": 64.515, "neighbours": {"Al": {"O": {"number": 4.077, "median_distance_angstrom": 1.739}}, "O": {"Al": {"number": 0.27, "median_distance_angstrom": 1.739}, "Si": {"number": 1.807, "median_distance_angstrom": 1.62}}, "Si": {"O": {"number": 4.011, "median_distance_angstrom": 1.62}}}, "spectrum": {"note": "Near and below the gap it includes the defect states that so fast a quench leaves.", "photon_energy_ev": [6.2, 6.7, 7.2, 7.7, 8.2, 8.7, 9.2, 9.7, 10.2], "epsilon_2": [0.001, 0.009, 0.027, 0.061, 0.142, 0.263, 0.427, 0.646, 0.915]}, "notes_on_the_results": {"remarks": ["HSE06's highest filled and lowest empty levels at Γ, which may be a defect's, lie 6.38, 6.79, 6.07, 6.10 eV apart in the cells. It puts the six levels on each side of the gap 1.14 eV further apart, on average, than r²SCAN does.", "Tauc's line is fitted to the cells' mean r²SCAN spectrum of independent electrons, raised by that much, where α is 30,000 to 200,000 cm⁻¹. α first reaches 10,000 cm⁻¹ at 7.55 eV and 100,000 cm⁻¹ at 9.10 eV.", "The cells' own indices are 1.464, 1.482, 1.488, 1.469, and those cells' mean density is 2.267 g/cm³."]}, "run_times": ["melt and quench on the learned potential PET-MAD-S 1.6 (with VASP's single points, to correct its pressure), 5 runs (97 to 100 atoms): 4,462 to 6,325 s each on 4 vCPUs (AMD EPYC).", "r²SCAN+rVV10 relaxation in VASP, 6 runs (97 to 102 atoms): 259 to 662 s each on 16 vCPUs (AMD EPYC, Intel Xeon).", "r²SCAN response to a field in VASP, 4 runs (97 to 102 atoms): 709 to 1,346 s each on 16 vCPUs (AMD EPYC, Intel Xeon).", "r²SCAN+rVV10 force constants in VASP, 4 runs (97 to 102 atoms): 455 to 784 s each on 16 vCPUs (AMD EPYC).", "r²SCAN+rVV10 elastic constants in VASP, 6 runs (97 to 102 atoms): 612 to 1,342 s each on 16 vCPUs (AMD EPYC, Intel Xeon).", "HSE06 levels in VASP, 4 runs (97 to 102 atoms): 96 to 162 s each on 16 vCPUs (AMD EPYC).", "r²SCAN optical spectrum in VASP, 4 runs (97 to 102 atoms): 371 to 768 s each on 16 vCPUs (AMD EPYC, Intel Xeon).", "r²SCAN response to a field in VASP (again, by damped steps, as the Born charges had missed their sum rule), 3 runs (97 to 102 atoms): 1,264 to 1,522 s each on 16 vCPUs (AMD EPYC).", "melt and quench on the learned potential PET-MAD-S 1.6 (102 atoms): 3,644 s on 4 vCPUs (Intel Xeon)."]}